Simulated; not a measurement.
{"formula": "CuNb2O6", "space_group": "P2_1/c", "property": "phonon spectrum", "method": {"name": "harmonic phonons by finite displacements in r²SCAN", "program": "The DFT code for the forces and phonopy 4.13 for the interpolation, with our own scripts for the force constants and sums", "known_error": "In our tests of r²SCAN on magnetic insulators, mostly with a U, the highest optical frequency at Γ, without any longitudinal shift, was typically 1% from the measured one and at worst 35% (17 crystals), and the entropy, which lacks the spins' part, up to 22% too low (4)."}, "notes": ["The force constants are from frozen waves at 12 distinct wavevectors, on a superlattice that is at least 11 Å across.", "The LO–TO splitting is from Born charges and ε∞ found by perturbation theory with PBEsol+U, on the crystal as relaxed in PBEsol+U, with a U of 7 eV on Cu, so the longitudinal modes and the highest frequency are less sure than the rest.", "The optical frequencies at Γ are without the shift of the longitudinal modes.", "The sums over the modes are given whether or not the crystal survives to each temperature, and leave out anharmonicity, thermal expansion and the spins' part.", "An instability between the calculated wavevectors could be missed, as could a weak one to a uniform strain.", "The Debye temperature is that of a Debye spectrum with the same mean frequency, and can lie far from the usual one, which rests on the sound waves.", "The dispersion's lines are in the reciprocal axes of the conventional cell, and run from Γ up to the wave that doubles the primitive cell. A point with * is interpolated, which is least sure for the lowest branches, and can make a real mode imaginary. At ζ = 0 the longitudinal modes have their shift for that direction. Only the lowest and the highest modes are listed, and … stands for the rest.", "Wavevectors q are in the reciprocal axes of the conventional cell.", "The remaining notes are on the crystal's structure and ground state.", "r²SCAN can choose the wrong magnetic order, or give one to a crystal that really has none."], "caution": "The crystal's structure or ground state is in some doubt; see the notes after the results.", "values": {"has_imaginary_modes": false, "highest_frequency_cm-1": 883, "optical_frequencies_at_gamma_cm-1": [60, 72, 76, 98, 106, 112, 120, 123, 130, 137, 139, 143, 151, 156, 162, 173, 179, 179, 189, 191, 196, 200, 201, 205, 207, 212, 215, 221, 221, 226, 228, 232, 235, 241, 244, 245, 250, 259, 266, 270, 271, 272, 283, 284, 289, 293, 294, 297, 312, 317, 319, 330, 339, 340, 343, 346, 362, 363, 363, 384, 391, 391, 393, 399, 401, 415, 421, 430, 434, 440, 442, 449, 451, 454, 454, 478, 481, 484, 485, 512, 520, 522, 527, 558, 559, 587, 604, 613, 615, 617, 634, 647, 675, 679, 680, 702, 789, 794, 809, 812, 816, 831, 850, 866, 866], "highest_longitudinal_frequency_at_gamma_cm-1": 883, "frequencies_at_zone_boundary_cm-1": {"q = (0, 1/2, 0)": [32, 32, 43, 43, 69, 69, 99, 99, 119, 119, 124, 124, 138, 138, 144, 144, 162, 162, 176, 176, 185, 185, 195, 195, 202, 202, 209, 209, 211, 211, 221, 221, 229, 229, 236, 236, 239, 239, 252, 252, 262, 262, 271, 271, 279, 279, 288, 288, 294, 294, 305, 305, 320, 320, 331, 331, 342, 342, 356, 356, 363, 363, 389, 389, 394, 394, 399, 399, 421, 421, 429, 429, 442, 442, 450, 450, 456, 456, 482, 482, 485, 485, 518, 518, 522, 522, 559, 559, 607, 607, 612, 612, 641, 641, 661, 661, 695, 695, 790, 790, 811, 811, 813, 813, 850, 850, 866, 866], "q = (0, 0, 1/2)": [74, 74, 86, 86, 91, 91, 101, 101, 122, 122, 124, 124, 135, 135, 144, 144, 161, 161, 173, 173, 196, 196, 198, 198, 206, 206, 212, 212, 222, 222, 231, 231, 240, 240, 242, 242, 245, 245, 252, 252, 257, 257, 265, 265, 280, 280, 288, 288, 307, 307, 311, 311, 317, 317, 339, 339, 352, 352, 364, 364, 374, 374, 388, 388, 401, 401, 409, 409, 412, 412, 419, 419, 432, 432, 443, 443, 452, 452, 468, 468, 521, 521, 531, 531, 537, 537, 543, 543, 605, 605, 616, 616, 639, 639, 648, 648, 689, 689, 752, 752, 791, 791, 831, 831, 835, 835, 869, 869], "q = (0, 1/2, 1/2)": [76, 76, 85, 85, 89, 89, 103, 103, 117, 117, 124, 124, 139, 139, 150, 150, 154, 154, 173, 173, 193, 193, 203, 203, 204, 204, 210, 210, 228, 228, 230, 230, 236, 236, 240, 240, 249, 249, 250, 250, 257, 257, 263, 263, 282, 282, 288, 288, 307, 307, 311, 311, 319, 319, 342, 342, 347, 347, 365, 365, 374, 374, 388, 388, 401, 401, 410, 410, 412, 412, 420, 420, 430, 430, 445, 445, 455, 455, 464, 464, 521, 521, 529, 529, 540, 540, 543, 543, 606, 606, 615, 615, 641, 641, 646, 646, 688, 688, 753, 753, 790, 790, 831, 831, 835, 835, 869, 869], "q = (1/2, 0, 0)": [81, 88, 92, 94, 97, 103, 110, 112, 118, 119, 123, 126, 129, 138, 142, 143, 154, 160, 175, 179, 187, 189, 190, 194, 203, 206, 206, 210, 217, 222, 226, 227, 227, 233, 235, 249, 252, 253, 253, 253, 259, 270, 271, 276, 283, 284, 287, 289, 302, 304, 304, 318, 322, 324, 335, 337, 343, 343, 344, 346, 347, 361, 367, 379, 390, 390, 391, 395, 413, 415, 424, 430, 432, 439, 441, 454, 457, 465, 475, 477, 479, 484, 508, 509, 539, 555, 558, 563, 588, 597, 598, 612, 640, 646, 654, 687, 715, 732, 748, 748, 798, 818, 819, 832, 841, 845, 856, 858], "q = (1/2, 1/2, 0)": [84, 84, 97, 97, 100, 100, 103, 103, 118, 118, 127, 127, 136, 136, 143, 143, 158, 158, 173, 173, 189, 189, 192, 192, 205, 205, 211, 211, 218, 218, 226, 226, 227, 227, 241, 241, 252, 252, 259, 259, 269, 269, 273, 273, 278, 278, 285, 285, 305, 305, 316, 316, 320, 320, 337, 337, 342, 342, 348, 348, 352, 352, 374, 374, 388, 388, 394, 394, 412, 412, 428, 428, 435, 435, 449, 449, 459, 459, 478, 478, 481, 481, 509, 509, 550, 550, 557, 557, 593, 593, 606, 606, 643, 643, 666, 666, 734, 734, 742, 742, 805, 805, 828, 828, 845, 845, 856, 856], "q = (1/2, 0, 1/2)": [98, 98, 106, 106, 117, 117, 120, 120, 126, 126, 132, 132, 135, 135, 139, 139, 152, 152, 164, 164, 180, 180, 184, 184, 194, 194, 213, 213, 232, 232, 237, 237, 242, 242, 246, 246, 255, 255, 257, 257, 265, 265, 268, 268, 278, 278, 296, 296, 305, 305, 319, 319, 332, 332, 346, 346, 348, 348, 358, 358, 365, 365, 369, 369, 387, 387, 410, 410, 413, 413, 426, 426, 434, 434, 443, 443, 456, 456, 465, 465, 479, 479, 484, 484, 560, 560, 570, 570, 579, 579, 586, 586, 650, 650, 696, 696, 710, 710, 729, 729, 799, 799, 831, 831, 835, 835, 857, 857], "q = (1/2, 1/2, 1/2)": [99, 99, 106, 106, 116, 116, 121, 121, 126, 126, 129, 129, 134, 134, 144, 144, 148, 148, 162, 162, 180, 180, 186, 186, 193, 193, 213, 213, 235, 235, 236, 236, 240, 240, 247, 247, 252, 252, 254, 254, 267, 267, 269, 269, 286, 286, 286, 286, 310, 310, 317, 317, 332, 332, 344, 344, 347, 347, 357, 357, 367, 367, 369, 369, 390, 390, 406, 406, 416, 416, 422, 422, 436, 436, 442, 442, 461, 461, 462, 462, 481, 481, 482, 482, 562, 562, 569, 569, 582, 582, 583, 583, 650, 650, 696, 696, 709, 709, 730, 730, 799, 799, 830, 830, 835, 835, 857, 857]}, "dispersion_cm-1": {"(ζ, 0, 0)": {"ζ = 0": [0, 0, 0, 60, 72, 76, 99, 106, 112, 120, 123, 130, 137, 139, 143, 151, 158, "…", 816, 831, 866, 866, 877], "ζ = 1/4": [55, 60, 79, 82, 87, 88, 104, 112, 119, 122, 123, 136, 146, 148, 149, "…", 824, 836, 857, 858, 874], "ζ = 1/2": [81, 88, 92, 94, 97, 103, 110, 112, 118, 119, 123, 126, 129, 138, 142, "…", 832, 841, 845, 856, 858]}, "(0, ζ, 0)": {"ζ = 0": [0, 0, 0, 60, 73, 76, 100, 106, 112, 120, 123, 130, 137, 143, 148, 151, 156, "…", 816, 850, 852, 866, 866], "ζ = 1/4*": [16, 22, 32, 51, 65, 83, 92, 109, 115, 120, 121, 126, 138, 143, 145, "…", 815, 850, 851, 866, 866], "ζ = 1/2": [32, 32, 43, 43, 69, 69, 99, 99, 119, 119, 124, 124, 138, 138, 144, 144, 162, 162, 176, 176, 185, 185, 195, 195, 202, 202, 209, 209, 211, 211, "…", 790, 790, 811, 811, 813, 813, 850, 850, 866, 866]}, "(0, 0, ζ)": {"ζ = 0": [0, 0, 0, 60, 72, 76, 99, 106, 112, 120, 123, 137, 139, 141, 143, 151, 157, "…", 816, 831, 864, 866, 866], "ζ = 1/4*": [37, 50, 67, 72, 75, 93, 99, 101, 112, 121, 121, 128, 132, 142, 153, "…", 823, 835, 851, 867, 869], "ζ = 1/2": [74, 74, 86, 86, 91, 91, 101, 101, 122, 122, 124, 124, 135, 135, 144, 144, 161, 161, 173, 173, 196, 196, 198, 198, 206, 206, 211, 211, 222, 222, "…", 752, 752, 791, 791, 831, 831, 835, 835, 869, 869]}}, "density_of_states": {"bin_width_cm-1": 50, "percent_of_modes": [0, 5, 9, 8, 12, 10, 9, 8, 8, 6, 3, 4, 4, 2, 2, 2, 4, 2]}, "mean_frequency_cm-1": 373, "mean_frequency_by_element_cm-1": {"Cu": 195, "Nb": 248, "O": 444}, "debye_temperature_of_the_mean_frequency_K": 715, "widest_gap_cm-1": 0, "zero_point_energy_meV_per_atom": 69.3, "vibrational_free_energy_meV_per_atom": {"50 K": 69, "100 K": 68, "200 K": 60, "298 K": 44, "600 K": -38, "1000 K": -203}, "vibrational_entropy_J_per_K_mol_atoms": {"50 K": 1.0, "100 K": 4.1, "200 K": 11.7, "298 K": 18.4, "600 K": 33.3, "1000 K": 45.3}, "isochoric_heat_capacity_J_per_K_mol_atoms": {"50 K": 2.3, "100 K": 7.3, "200 K": 14.8, "298 K": 18.8, "600 K": 23.0, "1000 K": 24.2}, "isochoric_specific_heat_at_298_K_J_per_g_K": 0.489, "mean_on_site_force_constant_N_per_m": {"Cu": 184, "Nb": 499, "O": 223}, "rms_displacement_along_one_axis_at_298_K_Å": {"Cu": 0.082, "Nb": 0.064, "O": 0.081}, "rms_displacement_along_one_axis_at_0_K_Å": {"Cu": 0.042, "Nb": 0.033, "O": 0.055}, "rms_displacement_by_axis_at_298_K_Å": {"Cu": {"a": 0.073, "b": 0.081, "c": 0.091}, "Nb": {"a": 0.061, "b": 0.065, "c": 0.066}, "O": {"a": 0.077, "b": 0.081, "c": 0.084}}}, "structure": {"cell": {"a": 4.999, "b": 14.221, "c": 5.786, "beta": 92.35}, "sites": [["Cu", "4e", 0.2497, 0.0023, 0.1537], ["Nb", "4e", 0.2372, 0.6584, 0.2084], ["Nb", "4e", 0.2707, 0.1623, 0.6517], ["O", "4e", 0.0511, 0.5987, 0.9321], ["O", "4e", 0.073, 0.5773, 0.4068], ["O", "4e", 0.0978, 0.246, 0.3452], ["O", "4e", 0.4012, 0.7449, 0.9133], ["O", "4e", 0.4443, 0.0789, 0.8397], ["O", "4e", 0.4363, 0.0967, 0.3562]], "relaxed_in": "r²SCAN", "starting_structure": "a measured one from the Crystallography Open Database"}, "ground_state": {"method": "r²SCAN", "program": "dft", "energy_above_hull_meV_per_atom": 2, "magnetic_order": "antiferromagnetic"}, "notes_on_the_results": {"notes": ["The zone's boundary is listed only where a wave doubles the cell. The softest mode there has 56% of its kinetic energy on Nb, 28% on O and 16% on Cu, and moves the atoms mostly along c.", "The spectrum has no gap wider than 6 cm⁻¹.", "The forces are those of its calculated antiferromagnetic order at 0 K.", "The remaining notes are on the crystal's structure and ground state.", "Without a U, the gap in r²SCAN of a compound with moments on an open d shell can be several times too narrow."]}, "run_times": {"this_property": ["r²SCAN single point, 359 runs (spin-polarised): from 64 s (72 atoms, 48 k-points) to 16 min (144 atoms, 24 k-points) on 16 vCPUs, summing to 25 h.", "PBEsol+U single point, 3 runs (72 atoms, spin-polarised): from 18 s (12 k-points) to 48 s (48 k-points) on 16 vCPUs (AMD EPYC), summing to 88 s.", "PBEsol+U search for the lowest filling of the orbitals (72 atoms, 4 k-points, spin-polarised, light settings): 2.1 min on 16 vCPUs (AMD EPYC).", "PBEsol+U relaxation (72 atoms, 12 k-points, spin-polarised, 6 steps): 52 s on 16 vCPUs (AMD EPYC).", "PBEsol+U single point with band energies, 3 runs (72 atoms, 48 k-points, spin-polarised): from 67 s (bands at 10 k-points) to 1.9 min (bands at 50 k-points) on 16 vCPUs (AMD EPYC), summing to 4.7 min.", "PBEsol+U DFPT permittivity and Born charges with their ground state (72 atoms, 20 k-points, 24-point k-mesh for the field's response in a reduced basis, spin-polarised): 30 min on 32 vCPUs (AMD EPYC).", "phonopy, phonon spectrum and thermal properties from given force constants (36 atoms): 34 s on 4 vCPUs (Intel Xeon).", "phonopy, phonon density of states from given force constants (36 atoms): 9 s on 4 vCPUs (Intel Xeon).", "phonopy, phonon dispersion from given force constants (36 atoms): 2 s on 4 vCPUs (Intel Xeon).", "Together these used 424 vCPU-hours."]}}